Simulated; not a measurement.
{"formula": "Mg3Sc4Se8", "space_group": "C2/m", "property": "relaxed structure and formation energy", "method": {"name": "r²SCAN", "program": "dft", "known_error": "On compounds other than oxides and halides in our tests, it missed measured formation enthalpies by 0.06 eV per atom and volumes by 1.6% on average. Its competing phases and elements may have used any of our builds. Put on one zero, their energies agreed within 0.13 meV per atom in nine of ten, but about one magnetic run in fifty ended in another state."}, "notes": ["A learned potential took the relaxation's first steps, and DFT finished it. No distortion of lower symmetry was looked for, except any that an order of spins or orbitals brings, so the crystal may be unstable against one.", "The hull is built from a list of measured and predicted phases of these elements, in the same method. Most of those were relaxed by a learned potential and then loosely by DFT, which in a few left the potential's cell as it was.", "In our tests the cohesive energies of 22 transition metals missed by 0.4 eV per atom on average, and a compound carries its elements' errors in proportion.", "The states at the Fermi level are averaged over about 0.1 eV.", "A label such as Mg1 counts that element's sites, in the structure's order.", "Our list of phases has no other structure of this formula, so none was compared."], "caution": "Some of these results are doubtful; see the notes after them.", "structure": {"cell": {"a": 10.889, "b": 10.881, "c": 7.698, "beta": 134.66}, "sites": [["Mg", "2a", 0, 0, 0], ["Mg", "4e", 0.25, 0.25, 0], ["Sc", "2b", 0, 0.5, 0], ["Sc", "2d", 0, 0.5, 0.5], ["Sc", "4f", 0.25, 0.25, 0.5], ["Se", "4g", 0, 0.2482, 0], ["Se", "4h", 0, 0.2496, 0.5], ["Se", "4i", 0.2487, 0, 0.4989], ["Se", "4i", 0.252, 0, 0.0048]], "relaxed_in": "r²SCAN", "before_relaxation": {"source": "a calculated one from the Alexandria database", "space_group": "C2/m", "cell": {"a": 10.925, "b": 10.933, "c": 7.725, "beta": 134.55}, "sites": [["Mg", "2a", 0, 0, 0], ["Mg", "4e", 0.25, 0.25, 0], ["Sc", "2b", 0, 0.5, 0], ["Sc", "2d", 0, 0.5, 0.5], ["Sc", "4f", 0.25, 0.25, 0.5], ["Se", "4g", 0, 0.2483, 0], ["Se", "4h", 0, 0.2492, 0.5], ["Se", "4i", 0.2481, 0, 0.4995], ["Se", "4i", 0.2518, 0, 0.0044]]}}, "values": {"formation_energy_eV_per_atom": -1.71, "energy_above_hull_meV_per_atom": 50, "cohesive_energy_eV_per_atom": 4.47, "band_gap_eV": 0.0, "states_at_fermi_level_per_eV_per_atom": 0.27, "unenhanced_sommerfeld_coefficient_mJ_per_K2_per_mol_of_atoms": 0.63, "density_g_per_cm3": 4.53, "volume_Å3_per_atom": 21.63, "magnetic_order": "antiferromagnetic", "kind_of_order_is_decided_in_this_method": false, "net_moment_μB_per_formula_unit": 0.0, "dimensions_of_bonding": 3, "is_polar": false, "nearest_neighbours_Å": {"Mg–Se": 2.7, "Sc–Se": 2.71}, "neighbours": {"Mg1 and Mg2": "6 Se at 2.70 to 2.74 Å [MgSe₆ octahedron]", "Sc1, Sc2 and Sc3": "6 Se at 2.71 to 2.74 Å [ScSe₆ octahedron]", "Se1": "3 Mg (1 at 2.70 and 2 at 2.72 Å) and 3 Sc at 2.74 Å", "Se2": "3 Sc at 2.72 Å and 2 Mg at 2.74 Å", "Se3": "4 Sc (2 at 2.72, 1 at 2.73 and 1 at 2.74 Å) and 1 Mg at 2.73 Å", "Se4": "2 Sc at 2.71 and 2.73 Å and 3 Mg at 2.72 Å"}, "shortest_distances_of_other_pairs_Å": {"Mg–Mg": 3.85, "Mg–Sc": 3.85, "Sc–Sc": 3.85}, "lowest_mixture_of_other_formulas": [{"formula": "MgSe", "space_group": "P6_3mc", "share_of_atoms": 0.4, "formation_energy_eV_per_atom": -1.473, "structure_is_from": "the Materials Project"}, {"formula": "Sc5Se6", "space_group": "C2/m", "share_of_atoms": 0.367, "formation_energy_eV_per_atom": -1.941, "structure_is_from": "Alexandria"}, {"formula": "Sc3Se4", "space_group": "C2/m", "share_of_atoms": 0.233, "formation_energy_eV_per_atom": -1.966, "structure_is_by_analogy": true}], "energy_above_that_mixture_meV_per_atom": 50}, "notes_on_the_results": {"notes": ["Through its 6 Se, Mg1 shares edges with 4 Mg and 6 Sc, and corners with 6 Sc. Through its 6 Se, Mg2 shares edges with 2 Mg and 8 Sc, and corners with 6 Mg (Mg–Se–Mg 179 to 180°). Through its 6 Se, Sc1 shares edges with 4 Mg and 6 Sc, and corners with 6 Mg. Through its 6 Se, Sc2 shares edges with 6 Mg and 6 Sc. Through its 6 Se, Sc3 shares edges with 6 Mg and 4 Sc, and corners with 6 Sc (Sc–Se–Sc 179 to 180°).", "The formation energy is relative to hcp Mg, hcp Sc (ferromagnetic in r²SCAN, unlike the real metal; the moments lower that metal by about 40 meV per Sc atom) and trigonal Se.", "The MgSe in the mixture lies 11 meV per atom below a measured form, which is in space group Fm-3m (COD 9008673).", "The magnetic order is undecided, since the lowest states are too close to rank with confidence. Only some starts reach its moments, and DFT often gives such a metal moments that the real one lacks, so this one's may not be real.", "Its electrons could fill whole bands, but these overlap the next by at least 0.96 eV."]}, "run_times": {"relaxation_and_ground_state": ["The learned potential PET-MAD, first guess at the structure, which DFT may not use (15 atoms): 14 s on 4 vCPUs (AMD EPYC).", "r²SCAN single point (15 atoms, 3×3×3 k-mesh, spin-polarised): 14 s on 4 vCPUs (Intel Xeon).", "r²SCAN single point, 16 runs: from 5 s (15 atoms, 128 k-points, light settings) to 66 s (30 atoms, 150 k-points, spin-polarised) on 16 vCPUs, summing to 6.0 min.", "r²SCAN relaxation, 2 runs (15 atoms, 5×5×5 k-mesh, spin-polarised, 5 steps): 17 to 58 s each on 16 vCPUs.", "r²SCAN single point with band energies (30 atoms, 150 k-points, bands at 125 k-points, spin-polarised): 2.5 min on 16 vCPUs (Intel Xeon).", "Together these used 2.6 vCPU-hours."]}}